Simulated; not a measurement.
{"material": "amorphous SiO₂/largely crystalline HfO₂ with an oxide layer of Tc", "family": "dipole layers between amorphous silica and largely crystalline hafnia", "design": {"dopant": "Tc", "codopant": null, "share": 50}, "added_cations_1e14_per_cm2": {"Tc": 7.26}, "method": "Learned potentials made this structure. NEP89 quenched the two films, and PET-MAD relaxed them, and then, with every mass set to 25 u, melted the middle of the stack at 5000 K, held it at 3200 K for 4.5 ps, cooled it to 1400 K in 9 ps and then to 100 K, and relaxed it. r²SCAN at 500 eV (PAW, Γ point, dipole correction) then relaxed it for up to 12 steps, towards 0.12 eV/Å. Atoms tagged 0 stayed where the potentials put them, and those tagged 2 moved as one body. The undoped stacks' and crystalline oxides' values were calculated beforehand in the DFT code, with the same PAW files. A threshold shift is the vacuum step of a blank, which is the same stack with a layer of HfO₂, less this stack's. In trials with Tc alone, no chain of bonds joined the silica to the hafnia in 8 of 11 cells. The shift of such a cell is that of two separate faces with the oxide between them, and not of a bonded gate stack.", "check_against_measurements": "This method missed its check: for six elements, differences between mean shifts were 0.32 V off, where 0.25 was allowed and predicting no change gives 0.44. That supports a large change's direction, and not its size. The other quantities are unchecked. No measured shift was compared for Tc.", "limits": "There is no silicon channel, gate metal or fixed charge, and the layer was put at the interface by hand. The potentials have no explicit long-range electrostatics. PET-MAD's energies favour large dipoles more than r²SCAN's do, so it probably exaggerates differences between layers. The slab's free faces can set its gap. The melt's height is fixed by an assumed volume for each oxide, which the added thickness mostly repeats.", "note": "This is one small glass. Its step scatters from glass to glass by 0.6 to 1.2 V, depending on the layer, so only the mean of many is a prediction. A state's shares are as the DFT code divides it among the atoms, and another division would give other shares.", "zero_of_the_shifts": "The blank only adds HfO₂ to HfO₂, which should shift nothing, yet its vacuum step lies 0.26 ± 0.05 V from that of the stack with no layer, for an unknown cause. So the zero of these shifts is unsure by about that much, and those from the blank were mostly more negative than the measured ones.", "r2SCAN": {"vacuum_step_hafnia_less_silica_eV": -2.841, "slab_gap_eV": 0.287, "highest_filled_state_shares": {"O": 0.96, "Si": 0.04, "Hf": 0.0, "Tc": 0.0}, "lowest_empty_state_shares": {"O": 0.46, "Si": 0.0, "Hf": 0.04, "Tc": 0.5}, "threshold_shift_V": 1.551, "largest_force_left_eV_per_angstrom": 1.239, "dopants": {"Tc": {"effective_coordination_number": 3.98, "oxygen_bond_angstrom": 1.737, "share_of_its_oxygens_on_Si": 0.0, "share_of_its_oxygens_on_Hf": 0.51}}, "Si_O_Si_bridges": 48, "oxygens_on_one_Si": 0, "O_O_bonds": 0}, "structure_from_the_learned_potentials": {"cell_angstrom": [10.5, 10.5, 32.0], "elements": "O O O Si O Si Si Si Si O O O Si O O Si O O Si O Si O O Si O Si O Si O Si O O O O O Si O O Si O Si O O O O O O Si O O O O O O O Si O Si Si Si Si O Si O O O O O Si O O O O Hf O Hf Hf O O O O O O O O O Hf Hf O O O Hf O Hf O O O O Hf O Hf O O O Hf O Hf Hf O O O O Hf Hf Hf O Hf Hf O Hf O O O Hf Hf Hf O O O Hf O Hf O O O O O O O O Hf O O O Tc O O Tc O O Tc O O O O O Tc O O O O O O O O Tc O Tc O O O O Tc O O O O O O Tc", "tags": "101001111001011111000011000010001111110101010010000100011110101101010100221221221222211121211122222122112111212212211112111122121221112121111222111111111111111111111111111111111111", "positions_angstrom": [[2.938, 5.311, 9.916], [8.64, 5.703, 7.353], [2.189, 9.785, 8.972], [5.654, 4.928, 6.543], [6.681, 10.021, 8.652], [5.959, 0.938, 8.925], [0.616, 4.226, 11.66], [2.609, 6.313, 11.175], [1.646, 4.828, 9.035], [6.353, 4.644, 7.99], [8.553, 8.902, 7.235], [0.982, 2.726, 12.096], [1.719, 0.686, 8.334], [8.248, 0.944, 11.81], [7.814, 6.201, 11.659], [9.254, 10.287, 11.24], [4.608, 0.68, 9.791], [0.282, 0.221, 11.59], [2.967, 1.622, 5.765], [2.766, 3.223, 5.454], [8.082, 9.222, 8.732], [2.188, 3.916, 7.823], [7.888, 7.833, 9.558], [1.366, 1.396, 11.256], [8.873, 7.211, 5.206], [7.969, 4.474, 8.2], [9.904, 9.843, 5.194], [2.728, 4.519, 6.407], [9.625, 4.52, 12.14], [0.227, 0.651, 5.735], [0.451, 7.987, 6.575], [4.494, 1.259, 5.271], [7.253, 3.493, 11.874], [9.113, 10.145, 9.605], [8.359, 4.514, 9.74], [2.801, 8.324, 9.194], [1.375, 1.596, 9.626], [6.27, 8.19, 11.6], [8.563, 2.838, 5.812], [2.886, 1.176, 11.733], [8.208, 5.837, 5.782], [6.88, 1.915, 9.828], [2.876, 1.287, 7.359], [5.598, 1.403, 12.079], [8.455, 3.114, 7.426], [5.592, 3.574, 5.678], [1.611, 5.448, 12.128], [9.53, 8.482, 6.021], [0.432, 0.506, 7.35], [6.58, 5.996, 5.735], [1.726, 0.815, 5.073], [1.945, 7.616, 10.414], [4.114, 5.325, 6.669], [0.811, 6.047, 8.362], [7.326, 1.817, 5.396], [7.752, 7.735, 11.185], [4.219, 9.588, 11.967], [4.344, 0.602, 11.415], [4.706, 8.201, 11.313], [1.43, 6.865, 7.109], [7.009, 1.941, 11.46], [1.761, 5.754, 5.958], [8.232, 4.677, 11.352], [0.607, 4.156, 10.036], [8.563, 4.352, 5.126], [3.935, 6.886, 11.915], [5.712, 1.647, 7.51], [4.342, 8.266, 9.713], [5.797, 2.002, 5.939], [8.816, 8.809, 11.81], [2.737, 7.598, 7.74], [9.898, 2.016, 5.431], [8.181, 3.011, 25.114], [9.655, 10.01, 26.499], [3.367, 6.413, 21.554], [9.656, 3.01, 26.499], [1.817, 8.26, 25.395], [4.247, 4.586, 23.342], [0.451, 4.758, 26.866], [2.93, 6.51, 25.111], [0.277, 6.72, 20.759], [5.652, 6.512, 24.917], [8.51, 1.261, 26.927], [3.258, 4.76, 26.925], [8.179, 6.513, 25.115], [8.755, 1.096, 19.84], [5.327, 3.047, 22.731], [3.074, 8.497, 21.528], [0.45, 8.261, 26.869], [9.173, 2.737, 21.959], [5.65, 10.01, 24.918], [8.166, 8.456, 21.708], [4.91, 7.096, 19.527], [0.4, 6.463, 22.736], [0.404, 3.009, 24.911], [5.699, 1.26, 26.874], [2.933, 3.01, 25.11], [8.51, 8.262, 26.927], [4.404, 3.009, 26.501], [6.428, 7.229, 17.162], [7.068, 1.261, 25.403], [3.257, 1.261, 26.924], [0.077, 5.094, 16.143], [7.352, 6.623, 21.646], [7.069, 4.761, 25.401], [7.044, 5.415, 19.127], [5.205, 6.134, 22.698], [0.35, 9.888, 22.764], [0.401, 10.009, 24.912], [6.875, 4.566, 23.287], [0.402, 6.511, 24.912], [8.511, 4.763, 26.926], [0.32, 8.236, 19.302], [7.066, 8.262, 25.404], [1.82, 4.759, 25.395], [9.655, 8.092, 23.028], [3.029, 5.993, 19.654], [5.551, 10.129, 22.793], [9.574, 4.983, 22.684], [4.401, 10.01, 26.502], [6.322, 3.59, 17.411], [9.056, 0.307, 22.546], [2.348, 7.994, 19.617], [7.923, 4.668, 21.568], [1.818, 1.261, 25.395], [9.655, 6.511, 26.498], [7.015, 8.694, 23.297], [5.699, 4.76, 26.871], [4.614, 8.205, 22.788], [4.402, 6.509, 26.501], [5.654, 3.009, 24.917], [5.596, 3.568, 19.337], [5.16, 0.789, 16.156], [7.374, 2.745, 14.87], [3.257, 8.26, 26.923], [4.106, 1.283, 22.818], [0.45, 1.261, 26.866], [9.934, 9.226, 20.759], [1.311, 5.76, 18.377], [1.055, 1.251, 23.383], [0.467, 3.126, 22.855], [2.929, 10.011, 25.111], [8.179, 10.011, 25.114], [5.698, 8.26, 26.876], [6.726, 4.052, 15.714], [9.407, 1.702, 17.105], [6.715, 1.372, 23.21], [10.436, 6.778, 16.217], [7.434, 10.314, 17.345], [4.345, 2.599, 20.796], [5.829, 0.265, 17.607], [1.719, 8.237, 23.113], [5.651, 4.739, 21.153], [1.476, 7.471, 16.172], [7.864, 5.306, 15.764], [4.302, 10.074, 21.069], [0.511, 4.428, 19.243], [0.795, 2.985, 18.47], [6.95, 2.783, 21.012], [9.825, 10.022, 15.488], [3.021, 0.985, 19.316], [9.601, 7.306, 14.868], [6.959, 10.231, 21.219], [1.666, 4.448, 20.557], [4.028, 4.579, 18.769], [3.126, 1.207, 20.963], [1.403, 1.172, 16.122], [6.508, 7.053, 18.81], [5.353, 4.608, 14.909], [5.721, 1.549, 18.853], [7.604, 8.202, 19.506], [1.782, 2.259, 21.355], [10.495, 0.468, 16.71], [9.359, 4.457, 19.776], [5.009, 9.38, 18.17], [0.396, 9.919, 18.147], [9.708, 7.33, 17.827], [1.88, 10.207, 21.451], [1.532, 4.77, 23.284], [8.108, 1.272, 21.346]]}, "structure_after_r2SCAN": {"cell_angstrom": [10.5, 10.5, 32.0], "elements": "O O O Si O Si Si Si Si O O O Si O O Si O O Si O Si O O Si O Si O Si O Si O O O O O Si O O Si O Si O O O O O O Si O O O O O O O Si O Si Si Si Si O Si O O O O O Si O O O O Hf O Hf Hf O O O O O O O O O Hf Hf O O O Hf O Hf O O O O Hf O Hf O O O Hf O Hf Hf O O O O Hf Hf Hf O Hf Hf O Hf O O O Hf Hf Hf O O O Hf O Hf O O O O O O O O Hf O O O Tc O O Tc O O Tc O O O O O Tc O O O O O O O O Tc O Tc O O O O Tc O O O O O O Tc", "tags": "101001111001011111000011000010001111110101010010000100011110101101010100221221221222211121211122222122112111212212211112111122121221112121111222111111111111111111111111111111111111", "positions_angstrom": [[2.94, 5.313, 9.914], [8.64, 5.703, 7.353], [2.186, 9.79, 8.985], [5.654, 4.928, 6.543], [6.681, 10.021, 8.652], [5.961, 0.938, 8.918], [0.621, 4.232, 11.646], [2.616, 6.318, 11.167], [1.651, 4.831, 9.028], [6.353, 4.644, 7.99], [8.553, 8.902, 7.235], [0.977, 2.732, 12.095], [1.719, 0.686, 8.334], [8.243, 0.921, 11.809], [7.792, 6.199, 11.641], [9.259, 10.274, 11.231], [4.608, 0.68, 9.786], [0.28, 0.226, 11.59], [2.967, 1.622, 5.765], [2.766, 3.223, 5.454], [8.082, 9.222, 8.732], [2.188, 3.916, 7.823], [7.886, 7.831, 9.55], [1.362, 1.402, 11.244], [8.873, 7.211, 5.206], [7.969, 4.474, 8.2], [9.904, 9.843, 5.194], [2.728, 4.519, 6.407], [9.633, 4.55, 12.132], [0.227, 0.651, 5.735], [0.451, 7.987, 6.575], [4.494, 1.259, 5.271], [7.268, 3.483, 11.87], [9.118, 10.139, 9.603], [8.366, 4.503, 9.74], [2.801, 8.329, 9.186], [1.372, 1.603, 9.623], [6.275, 8.206, 11.593], [8.563, 2.838, 5.812], [2.88, 1.18, 11.73], [8.208, 5.837, 5.782], [6.885, 1.91, 9.824], [2.876, 1.287, 7.359], [5.592, 1.416, 12.07], [8.455, 3.114, 7.426], [5.592, 3.574, 5.678], [1.617, 5.451, 12.125], [9.53, 8.482, 6.021], [0.432, 0.506, 7.35], [6.58, 5.996, 5.735], [1.726, 0.815, 5.073], [1.95, 7.62, 10.412], [4.114, 5.325, 6.669], [0.811, 6.047, 8.362], [7.326, 1.817, 5.396], [7.748, 7.733, 11.17], [4.225, 9.598, 11.961], [4.339, 0.612, 11.4], [4.709, 8.212, 11.304], [1.43, 6.865, 7.109], [7.014, 1.927, 11.448], [1.761, 5.754, 5.958], [8.234, 4.682, 11.343], [0.613, 4.157, 10.031], [8.563, 4.352, 5.126], [3.939, 6.896, 11.916], [5.712, 1.647, 7.51], [4.341, 8.271, 9.71], [5.797, 2.002, 5.939], [8.829, 8.792, 11.802], [2.737, 7.598, 7.74], [9.898, 2.016, 5.431], [7.898, 2.841, 24.304], [9.372, 9.84, 25.688], [3.47, 6.253, 20.533], [9.374, 2.84, 25.688], [1.535, 8.09, 24.585], [4.001, 4.443, 22.499], [0.168, 4.588, 26.056], [2.648, 6.34, 24.301], [0.972, 7.065, 20.191], [5.369, 6.342, 24.107], [8.227, 1.091, 26.117], [2.976, 4.59, 26.115], [7.896, 6.343, 24.305], [8.77, 0.906, 19.19], [5.011, 2.885, 21.93], [2.756, 8.197, 20.72], [0.167, 8.091, 26.059], [8.775, 2.634, 21.345], [5.368, 9.84, 24.107], [7.882, 8.218, 20.918], [4.898, 6.715, 18.38], [0.267, 6.325, 21.963], [0.122, 2.839, 24.1], [5.416, 1.09, 26.064], [2.65, 2.84, 24.3], [8.228, 8.092, 26.117], [4.122, 2.839, 25.691], [6.847, 6.783, 16.334], [6.785, 1.091, 24.592], [2.975, 1.091, 26.114], [-0.691, 4.979, 15.704], [6.943, 6.453, 20.917], [6.787, 4.591, 24.591], [7.215, 5.228, 18.58], [5.027, 5.994, 21.873], [0.098, 9.685, 21.936], [0.119, 9.839, 24.102], [6.652, 4.364, 22.444], [0.12, 6.341, 24.102], [8.228, 4.593, 26.116], [0.43, 8.494, 18.59], [6.783, 8.092, 24.594], [1.537, 4.588, 24.585], [9.394, 7.869, 22.202], [2.878, 5.946, 18.664], [5.204, 9.951, 22.01], [9.38, 5.029, 21.427], [4.119, 9.84, 25.692], [6.336, 3.647, 16.73], [8.806, 0.216, 21.827], [2.49, 7.979, 18.556], [7.63, 4.427, 20.671], [1.536, 1.091, 24.584], [9.372, 6.341, 25.688], [6.731, 8.59, 22.462], [5.417, 4.59, 26.061], [4.289, 8.03, 22.058], [4.12, 6.339, 25.691], [5.371, 2.839, 24.106], [5.328, 3.326, 18.425], [5.141, 0.204, 15.161], [7.139, 2.104, 14.42], [2.974, 8.09, 26.113], [3.752, 1.098, 22.037], [0.167, 1.091, 26.056], [9.624, 9.07, 20.025], [1.22, 5.454, 17.398], [0.808, 1.062, 22.53], [0.185, 2.896, 22.001], [2.647, 9.84, 24.301], [7.896, 9.841, 24.304], [5.415, 8.09, 26.066], [6.414, 3.576, 14.881], [9.783, 1.73, 15.838], [6.39, 1.199, 22.364], [10.079, 6.67, 15.661], [7.502, 10.623, 16.626], [4.13, 2.296, 19.967], [5.8, 0.037, 16.693], [1.491, 8.131, 22.444], [5.454, 4.398, 20.317], [1.149, 7.061, 15.133], [7.298, 4.908, 14.286], [3.971, 9.852, 20.316], [0.616, 4.034, 18.264], [1.039, 2.57, 17.581], [6.824, 2.482, 19.993], [10.4, 9.832, 14.627], [2.751, 0.683, 18.515], [8.955, 7.33, 14.62], [6.706, 10.1, 20.363], [1.617, 4.338, 19.668], [3.794, 4.355, 17.918], [2.867, 0.988, 20.141], [1.925, 1.019, 15.376], [6.577, 6.769, 17.983], [4.842, 3.631, 14.261], [5.219, 1.384, 17.764], [7.489, 8.014, 18.767], [1.477, 2.054, 20.452], [10.893, 0.453, 15.788], [9.511, 4.062, 18.858], [5.369, 9.009, 17.335], [0.493, 10.082, 17.429], [9.83, 7.375, 17.374], [1.507, 9.909, 20.486], [1.228, 4.551, 22.474], [7.852, 1.031, 20.558]]}, "run_times": ["melt and quench of 2 cells with the learned potential PET-MAD, 64 runs (180 atoms): 2,883 to 8,793 s each on 4 vCPUs (AMD EPYC, Intel Xeon).", "r²SCAN relaxation, 114 runs (180 atoms): 167 to 1,161 s each on 16 vCPUs (AMD EPYC, Intel Xeon).", "HSE06 single point, 4 runs (180 atoms): 916 to 1,909 s each on 16 vCPUs (AMD EPYC, Intel Xeon).", "r²SCAN relaxation (180 atoms): 895 s on 16 vCPUs (AMD EPYC)."]}